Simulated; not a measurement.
{"formula": "Tl4IBr3", "space_group": "Cmmm", "property": "relaxed structure and formation energy", "method": {"name": "r²SCAN+rVV10", "program": "our DFT code"}, "notes": ["A learned potential took the relaxation's first steps, and DFT finished it. No distortion of lower symmetry was looked for, except any that an order of spins or orbitals brings, so the crystal may be unstable against one.", "The values with spin–orbit coupling rest on a further run, with no atom moved. All the others leave it out. In our tests on six compounds, our DFT code and VASP differed by 0.01 eV per atom on average in the coupling's effect on the formation energy.", "The hull is built from a list of measured and predicted phases of these elements, in the same method. Most of those were relaxed by a learned potential and then loosely by DFT, which in a few left the potential's cell as it was.", "Without spin–orbit coupling, which lowers free atoms of Tl, Pb, Bi and Po, the cohesive energy is too high.", "A label such as Tl1 counts that element's sites, in the structure's order.", "The formation energy is relative to hcp Tl, solid I₂ and solid Br₂.", "Our list of phases has no other structure of this formula, so none was compared.", "Without spin–orbit coupling, the gap in r²SCAN+rVV10 of a halide of Tl or Pb is typically about 10% too narrow.", "With spin–orbit coupling a gap in r²SCAN+rVV10 is usually too narrow, so it needn't be nearer the real one than the gap without."], "structure": {"cell": {"a": 9.435, "b": 13.388, "c": 4.746}, "sites": [["Tl", "4g", 0.2377, 0, 0], ["Tl", "4j", 0, 0.2441, 0.5], ["I", "2c", 0.5, 0, 0.5], ["Br", "2d", 0, 0, 0.5], ["Br", "4e", 0.25, 0.25, 0]], "relaxed_in": "r²SCAN+rVV10", "before_relaxation": {"source": "a calculated one from the Alexandria database", "space_group": "Cmmm", "cell": {"a": 9.667, "b": 13.683, "c": 4.843}, "sites": [["Tl", "4g", 0.2391, 0, 0], ["Tl", "4j", 0, 0.245, 0.5], ["I", "2c", 0.5, 0, 0.5], ["Br", "2d", 0, 0, 0.5], ["Br", "4e", 0.25, 0.25, 0]]}}, "values": {"formation_energy_eV_per_atom": -0.861, "energy_above_hull_meV_per_atom": 36, "cohesive_energy_eV_per_atom": 2.78, "band_gap_eV": 2.1, "gap_is_direct": true, "least_direct_gap_eV": 2.1, "density_g_per_cm3": 6.56, "volume_Å3_per_atom": 37.47, "magnetic_order": "none", "formation_energy_with_spin_orbit_eV_per_atom": -0.777, "band_gap_with_spin_orbit_eV": 1.81, "least_direct_gap_with_spin_orbit_eV": 1.81, "dimensions_of_bonding": 3, "is_polar": false, "nearest_neighbours_Å": {"Tl–Br": 3.27, "Tl–I": 3.43}, "neighbours": {"Tl1": "4 Br (2 at 3.27 and 2 at 3.35 Å) and 2 I at 3.43 Å [TlBr₄I₂ octahedron]", "Tl2": "5 Br (1 at 3.27 and 4 at 3.35 Å) and 1 I at 3.43 Å [TlBr₅I octahedron]", "I": "6 Tl at 3.43 Å", "Br1": "6 Tl at 3.27 Å", "Br2": "6 Tl at 3.35 Å"}, "lowest_mixture_of_other_formulas": [{"formula": "TlBr", "space_group": "Pm-3m", "share_of_atoms": 0.75, "formation_energy_eV_per_atom": -0.954, "structure_is_from": "the Materials Project"}, {"formula": "TlI", "space_group": "Cmcm", "share_of_atoms": 0.25, "formation_energy_eV_per_atom": -0.724, "structure_is_from": "the Materials Project"}], "energy_above_that_mixture_meV_per_atom": 36}, "notes_on_the_results": {"notes": ["Through its 2 I and 4 Br, Tl1 shares edges with 12 Tl, and corners with 6 Tl (Tl–Br/I–Tl 180°). Through its 1 I and 5 Br, Tl2 shares edges with 12 Tl, and corners with 6 Tl (Tl–Br/I–Tl 180°).", "The relaxed crystal is itself among the listed phases, one from Alexandria.", "No moments survive from a start with parallel spins.", "The band gap is direct, at Γ."], "on_the_method": {"known_error": "On compounds with a large volume per atom in our tests, it missed measured formation enthalpies by 0.06 eV per atom and volumes by 1.7% on average. Its competing phases and elements may have used any of our builds. Put on one zero, their energies agreed within 0.13 meV per atom in nine of ten, but about one magnetic run in fifty ended in another state."}}, "run_times": {"relaxation_and_ground_state": ["The learned potential PET-MAD, first guess at the structure, which DFT may not use (8 atoms): 11 s on 4 vCPUs (AMD EPYC).", "Our DFT code, r²SCAN+rVV10 single point, 2 runs (8 atoms): 6 s (24 k-points) and 18 s (32 k-points, spin-polarised) on 4 vCPUs (Intel Xeon).", "Our DFT code, r²SCAN+rVV10 relaxation (8 atoms, 32 k-points, 7 steps): 24 s on 4 vCPUs (Intel Xeon).", "Our DFT code, r²SCAN+rVV10 relaxation (8 atoms, 120 k-points, 4 steps): 14 s on 16 vCPUs (Intel Xeon).", "Our DFT code, r²SCAN+rVV10 single point with band energies (8 atoms, 32 k-points, bands at 64 k-points): 11 s on 16 vCPUs (Intel Xeon).", "Our DFT code, r²SCAN+rVV10 single point with band energies (8 atoms, 32 k-points, bands at 23 k-points): 16 s on 4 vCPUs (Intel Xeon).", "Our DFT code, r²SCAN+rVV10+SOC single point with band energies, 2 runs (8 atoms, 24 k-points): 5 s (bands at 9 k-points) and 25 s (with a search for the band edges over many further k-points) on 16 vCPUs.", "Together these used 20 vCPU-minutes."]}}